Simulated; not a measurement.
{"formula": "Nb2Pd3Cu", "space_group": "P4/mmm", "property": "Bader charges", "method": {"name": "r²SCAN, with Bader's analysis of the density", "program": "our DFT code", "known_error": "In our tests on over 100 crystals, our DFT code's and VASP's mean charges of an element differed by 0.01 e in the median, and by about 0.3 e at most, in perchlorates, where our DFT code's match a calculation with all the electrons."}, "notes": ["Sites are numbered by element in the order of the structure's list, and are given only where an element's atoms differ by 0.05 e or more.", "A Bader charge is not an oxidation state: in a salt it's usually smaller, and in an alloy it also counts how the atoms share the space.", "Our own script averages the atoms' charges, and gives any maximum of the density on a bond between two like atoms of a non-metal or metalloid to those atoms.", "Electrons between the atoms, as in an electride, count as an atom's unless the density has a maximum there."], "values": {"mean_charges_e": {"Nb": 0.97, "Pd": -0.71, "Cu": 0.18}, "charges_of_unlike_sites_e": {"Pd1": -0.92, "Pd2": -0.6}, "mean_basin_volumes_Å3": {"Nb": 14.2, "Pd": 17.1, "Cu": 11.4}}, "structure": {"cell": {"a": 2.823, "c": 11.423}, "sites": [["Nb", "2g", 0, 0, 0.1781], ["Pd", "1c", 0.5, 0.5, 0], ["Pd", "2h", 0.5, 0.5, 0.3501], ["Cu", "1b", 0, 0, 0.5]], "relaxed_in": "r²SCAN", "starting_structure": "a calculated one from the Alexandria database"}, "ground_state": {"method": "r²SCAN", "program": "our DFT code", "energy_above_hull_meV_per_atom": 69, "magnetic_order": "none"}, "run_times": {"this_property": ["Our DFT code, r²SCAN single point with Bader charges (6 atoms, 972 k-points): 26 s on 4 vCPUs (AMD EPYC)."]}}